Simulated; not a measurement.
{"formula": "K3AsS3", "space_group": "P2_13", "property": "Raman spectrum", "method": {"name": "harmonic modes at Γ, from force constants by displacements in r²SCAN+rVV10, and Born charges and Raman tensors by perturbation theory in r²SCAN, with Placzek's formula for a powder's areas at 532 nm and 300 K, off resonance", "program": "The DFT code, with our own scripts for the modes, their symmetries and their areas", "known_error": "In our tests on 40 insulators, half of 110 measured Raman lines were met within 1.4%, and nine in ten within 7%; the line of largest area was the one that is measured strongest in 8 of 10 crystals (whose spectra we took from memory), and no efficiency was set against a measured one."}, "notes": ["Strongest means of largest area. Widths aren't calculated, and a narrow line may stand taller.", "Only a few kinds of bond are examined in naming a mode's motion, so it may also stretch others.", "Polar modes are given at their transverse frequencies, with only the Raman area that is scattered within about 15 cm⁻¹ of those. Their longitudinal and oblique waves scatter at other frequencies, and are left out of the lines, the total and the shares.", "Stability away from Γ wasn't calculated.", "The remaining notes are on the crystal's structure and ground state.", "The gap in r²SCAN+rVV10 is typically 20 to 30% too narrow, by our tests."], "caution": "Some of these results are doubtful; see the notes after them.", "values": {"lines_allowed_by_symmetry": 34, "strongest_line_cm-1": 360, "strongest_line_percent_of_area": 31, "strongest_line_efficiency_1e-9_per_cm_per_sr": 310, "total_efficiency_1e-9_per_cm_per_sr": 1000, "lines": [{"frequency_cm-1": 49, "symmetry": "E", "area_percent_of_strongest": null, "kinetic_energy_and_motion": "As 46%, S 36%, K 18%; shifts AsS₃ groups"}, {"frequency_cm-1": 55, "symmetry": "T", "area_percent_of_strongest": "<1", "kinetic_energy_and_motion": "K 44%, S 34%, As 22%"}, {"frequency_cm-1": 58, "symmetry": "A", "area_percent_of_strongest": 8, "kinetic_energy_and_motion": "K 50%, S 34%, As 16%"}, {"frequency_cm-1": 61, "symmetry": "T", "area_percent_of_strongest": "<1", "kinetic_energy_and_motion": "As 49%, S 36%, K 16%; shifts AsS₃ groups"}, {"frequency_cm-1": 65, "symmetry": "T", "area_percent_of_strongest": 2, "kinetic_energy_and_motion": "K 57%, S 24%, As 20%"}, {"frequency_cm-1": 72, "symmetry": "E", "area_percent_of_strongest": 4, "kinetic_energy_and_motion": "K 90%"}, {"frequency_cm-1": 77, "symmetry": "A", "area_percent_of_strongest": 11, "kinetic_energy_and_motion": "S 43%, K 32%, As 25%"}, {"frequency_cm-1": 81, "symmetry": "T", "area_percent_of_strongest": 4, "kinetic_energy_and_motion": "K 75%, As 16%"}, {"frequency_cm-1": 86, "symmetry": "E", "area_percent_of_strongest": 3, "kinetic_energy_and_motion": "K 66%, S 25%"}, {"frequency_cm-1": 88, "symmetry": "T", "area_percent_of_strongest": "<1", "kinetic_energy_and_motion": "K 86%"}, {"frequency_cm-1": 88, "symmetry": "A", "area_percent_of_strongest": "<1", "kinetic_energy_and_motion": "K 98%"}, {"frequency_cm-1": 90, "symmetry": "T", "area_percent_of_strongest": 9, "kinetic_energy_and_motion": "K 65%, S 25%"}, {"frequency_cm-1": 105, "symmetry": "T", "area_percent_of_strongest": "<1", "kinetic_energy_and_motion": "K 74%, S 22%"}, {"frequency_cm-1": 118, "symmetry": "T", "area_percent_of_strongest": 4, "kinetic_energy_and_motion": "K 75%, S 19%"}, {"frequency_cm-1": 120, "symmetry": "T", "area_percent_of_strongest": "<1", "kinetic_energy_and_motion": "K 68%, S 19%"}, {"frequency_cm-1": 137, "symmetry": "E", "area_percent_of_strongest": 22, "kinetic_energy_and_motion": "S 50%, K 46%"}, {"frequency_cm-1": 140, "symmetry": "T", "area_percent_of_strongest": 7, "kinetic_energy_and_motion": "S 68%, K 28%"}, {"frequency_cm-1": 146, "symmetry": "T", "area_percent_of_strongest": "<1", "kinetic_energy_and_motion": "K 84%, S 15%"}, {"frequency_cm-1": 153, "symmetry": "A", "area_percent_of_strongest": "<1", "kinetic_energy_and_motion": "K 77%"}, {"frequency_cm-1": 158, "symmetry": "T", "area_percent_of_strongest": "<1", "kinetic_energy_and_motion": "S 58%, K 40%"}, {"frequency_cm-1": 159, "symmetry": "E", "area_percent_of_strongest": 10, "kinetic_energy_and_motion": "K 66%, S 32%"}, {"frequency_cm-1": 166, "symmetry": "T", "area_percent_of_strongest": 6, "kinetic_energy_and_motion": "S 53%, K 45%"}, {"frequency_cm-1": 173, "symmetry": "T", "area_percent_of_strongest": "<1", "kinetic_energy_and_motion": "K 67%, S 25%"}, {"frequency_cm-1": 177, "symmetry": "A", "area_percent_of_strongest": 2, "kinetic_energy_and_motion": "S 59%, K 33%"}, {"frequency_cm-1": 216, "symmetry": "E", "area_percent_of_strongest": 5, "kinetic_energy_and_motion": "S 84%; bends AsS₃ groups"}, {"frequency_cm-1": 219, "symmetry": "T", "area_percent_of_strongest": 7, "kinetic_energy_and_motion": "S 81%, K 16%; bends AsS₃ groups"}, {"frequency_cm-1": 222, "symmetry": "T", "area_percent_of_strongest": 39, "kinetic_energy_and_motion": "S 84%; bends AsS₃ groups"}, {"frequency_cm-1": 233, "symmetry": "T", "area_percent_of_strongest": 19, "kinetic_energy_and_motion": "S 77%, As 18%; bends AsS₃ groups"}, {"frequency_cm-1": 235, "symmetry": "A", "area_percent_of_strongest": 6, "kinetic_energy_and_motion": "S 74%, As 16%; bends AsS₃ groups"}, {"frequency_cm-1": 319, "symmetry": "E", "area_percent_of_strongest": 29, "kinetic_energy_and_motion": "S 64%, As 36%; stretches As–S antisymmetrically"}, {"frequency_cm-1": 327, "symmetry": "T", "area_percent_of_strongest": "<1", "kinetic_energy_and_motion": "S 66%, As 33%; stretches As–S antisymmetrically"}, {"frequency_cm-1": 329, "symmetry": "T", "area_percent_of_strongest": 13, "kinetic_energy_and_motion": "S 65%, As 34%; stretches As–S antisymmetrically"}, {"frequency_cm-1": 360, "symmetry": "A", "area_percent_of_strongest": 100, "kinetic_energy_and_motion": "S 78%, As 22%; stretches As–S symmetrically"}, {"frequency_cm-1": 366, "symmetry": "T", "area_percent_of_strongest": 6, "kinetic_energy_and_motion": "S 77%, As 22%; stretches As–S symmetrically"}], "optical_modes_by_where_symmetry_allows_them": {"Raman": "7A + 7E", "Raman and infrared": "20T"}, "mean_electronic_permittivity": 3.48}, "structure": {"cell": {"a": 9.294}, "sites": [["K", "4a", 0.0742, 0.0742, 0.0742], ["K", "4a", 0.3116, 0.3116, 0.3116], ["K", "4a", 0.8148, 0.8148, 0.8148], ["As", "4a", 0.5248, 0.5248, 0.5248], ["S", "12b", 0.0064, 0.2073, 0.4029]], "relaxed_in": "r²SCAN+rVV10", "starting_structure": "a calculated one from the Materials Project"}, "ground_state": {"method": "r²SCAN+rVV10", "program": "dft", "energy_above_hull_meV_per_atom": 0, "magnetic_order": "none"}, "notes_on_the_results": {"notes": ["Its lines under 50 cm⁻¹ aren't counted among the strongest, in the shares or in the efficiencies. They lie close to the laser's own line, and their areas go nearly as the inverse square of an unsure frequency. As calculated, and in percent of the strongest line above 50 cm⁻¹, the area is 4 at 49 cm⁻¹.", "In the vibration at 360 cm⁻¹, with the largest move of an atom taken as 0.1 Å, the first-order changes of length include +0.13 Å for As–S (2.27 Å long) and −0.09 to +0.03 Å for K–S (3.10 to 3.50 Å long, and changing most at 3.50).", "With a least direct gap of only 2.94 eV in r²SCAN+rVV10, the Raman strengths are rough, and in our test a gap of 1.2 eV gave ZnO the wrong strongest line. They grow fast as a gap narrows, so any error in the gap shows in them, and a laser of 2.33 eV that is near the real gap, or above it, gives other strengths, by resonance."]}, "run_times": {"this_property": ["r²SCAN+rVV10 finite-difference Γ-point phonons with their ground state (28 atoms, 3×3×3 k-mesh): 1.7 min on 16 vCPUs (AMD EPYC).", "r²SCAN DFPT permittivity and Born charges with their ground state (28 atoms, 3×3×3 k-mesh, further k-points of its own for the field's response): 25 s on 16 vCPUs (AMD EPYC).", "r²SCAN DFPT Raman tensors and χ⁽²⁾ with their ground state (28 atoms, 3×3×3 k-mesh, further k-points of its own for the field's response): 3.3 min on 16 vCPUs (Intel Xeon).", "Together these used 87 vCPU-minutes."]}}